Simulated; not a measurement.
{"formula": "Dy3CuGeS7", "space_group": "P6_3", "property": "infrared spectrum", "method": {"name": "r²SCAN, from the harmonic vibrations at Γ and the Born charges", "program": "our DFT code", "known_error": "In our tests of r²SCAN on 200 measured infrared and Raman lines of 41 crystals, half of the frequencies were within 1.6% and nine in ten within 7%, soft ones worst, but no intensity was compared with a measurement; none of those tests used our PAW files with 4f in the core."}, "notes": ["By symmetry, the optical modes are 12E2, seen in Raman spectra alone; 11A + 11E1, seen in both Raman and infrared spectra; and 12B, seen in neither.", "Only a few kinds of bond are examined in naming a mode's motion, so it may also stretch others.", "The lines are at their harmonic, transverse frequencies. Stability away from Γ wasn't calculated. Intensities are areas, averaged over directions and for a mole of the formula as it's written. A relative one has the largest as 100, and is null where symmetry forbids the line. Brackets give the direction of the field that is absorbed. Only the main shares of the kinetic energy are given.", "The remaining notes are on the crystal's structure and ground state.", "Dy is calculated as trivalent, with its 4f electrons held in the core, so their moment and levels are left out. Its PAW file is pslibrary's, regenerated with an added f projector that was set by agreement with VASP.", "r²SCAN puts Cu's and Ag's filled d levels too high, so such a compound's gap is typically 0.6 to 1.1 eV too narrow, and can close."], "values": {"infrared_active_lines": 22, "strongest_line_cm-1": 243, "its_intensity_km_per_mol": 1604, "total_intensity_km_per_mol": 4400, "highest_polar_longitudinal_frequency_cm-1": 438, "lines": [{"frequency_cm-1": 47, "symmetry": "A (∥ c)", "relative_intensity": 0, "raman_active": true, "kinetic_energy": "Dy 84%"}, {"frequency_cm-1": 71, "symmetry": "A (∥ c)", "relative_intensity": 2, "raman_active": true, "kinetic_energy": "Cu 81%"}, {"frequency_cm-1": 75, "symmetry": "E2", "relative_intensity": null, "raman_active": true, "kinetic_energy": "Dy 88%"}, {"frequency_cm-1": 76, "symmetry": "E1 (⊥ c)", "relative_intensity": 0, "raman_active": true, "kinetic_energy": "Dy 92%"}, {"frequency_cm-1": 82, "symmetry": "B", "relative_intensity": null, "raman_active": false, "kinetic_energy": "Dy 92%"}, {"frequency_cm-1": 84, "symmetry": "E2", "relative_intensity": null, "raman_active": true, "kinetic_energy": "Dy 83%"}, {"frequency_cm-1": 85, "symmetry": "B", "relative_intensity": null, "raman_active": false, "kinetic_energy": "Dy 76%"}, {"frequency_cm-1": 87, "symmetry": "B", "relative_intensity": null, "raman_active": false, "kinetic_energy": "Cu 92%"}, {"frequency_cm-1": 100, "symmetry": "E2", "relative_intensity": null, "raman_active": true, "kinetic_energy": "Dy 87%"}, {"frequency_cm-1": 102, "symmetry": "E1 (⊥ c)", "relative_intensity": 3, "raman_active": true, "kinetic_energy": "Dy 76%"}, {"frequency_cm-1": 113, "symmetry": "E2", "relative_intensity": null, "raman_active": true, "kinetic_energy": "Cu 41%, S 31%"}, {"frequency_cm-1": 114, "symmetry": "E1 (⊥ c)", "relative_intensity": 6, "raman_active": true, "kinetic_energy": "Ge 41%, S 30%, Dy 20%"}, {"frequency_cm-1": 126, "symmetry": "B", "relative_intensity": null, "raman_active": false, "kinetic_energy": "Dy 96%"}, {"frequency_cm-1": 126, "symmetry": "E1 (⊥ c)", "relative_intensity": 17, "raman_active": true, "kinetic_energy": "Cu 42%, Dy 32%, S 25%"}, {"frequency_cm-1": 129, "symmetry": "E2", "relative_intensity": null, "raman_active": true, "kinetic_energy": "Ge 37%, S 28%, Cu 23%"}, {"frequency_cm-1": 133, "symmetry": "A (∥ c)", "relative_intensity": 6, "raman_active": true, "kinetic_energy": "S 38%, Ge 34%, Dy 28%"}, {"frequency_cm-1": 144, "symmetry": "A (∥ c)", "relative_intensity": 4, "raman_active": true, "kinetic_energy": "Dy 82%"}, {"frequency_cm-1": 158, "symmetry": "B", "relative_intensity": null, "raman_active": false, "kinetic_energy": "Ge 42%, S 35%, Dy 22%"}, {"frequency_cm-1": 176, "symmetry": "A (∥ c)", "relative_intensity": 36, "raman_active": true, "kinetic_energy": "S 71%, Dy 21%"}, {"frequency_cm-1": 179, "symmetry": "E1 (⊥ c)", "relative_intensity": 6, "raman_active": true, "kinetic_energy": "S 88%"}, {"frequency_cm-1": 190, "symmetry": "E2", "relative_intensity": null, "raman_active": true, "kinetic_energy": "S 95%"}, {"frequency_cm-1": 201, "symmetry": "B", "relative_intensity": null, "raman_active": false, "kinetic_energy": "S 96%"}, {"frequency_cm-1": 204, "symmetry": "E1 (⊥ c)", "relative_intensity": 4, "raman_active": true, "kinetic_energy": "S 95%"}, {"frequency_cm-1": 213, "symmetry": "A (∥ c)", "relative_intensity": 1, "raman_active": true, "kinetic_energy": "S 88%"}, {"frequency_cm-1": 216, "symmetry": "E2", "relative_intensity": null, "raman_active": true, "kinetic_energy": "S 94%"}, {"frequency_cm-1": 222, "symmetry": "E1 (⊥ c)", "relative_intensity": 21, "raman_active": true, "kinetic_energy": "S 91%"}, {"frequency_cm-1": 225, "symmetry": "E2", "relative_intensity": null, "raman_active": true, "kinetic_energy": "S 96%"}, {"frequency_cm-1": 238, "symmetry": "A (∥ c)", "relative_intensity": 9, "raman_active": true, "kinetic_energy": "S 88%"}, {"frequency_cm-1": 243, "symmetry": "B", "relative_intensity": null, "raman_active": false, "kinetic_energy": "S 95%"}, {"frequency_cm-1": 243, "symmetry": "E1 (⊥ c)", "relative_intensity": 100, "raman_active": true, "kinetic_energy": "S 85%"}, {"frequency_cm-1": 256, "symmetry": "E2", "relative_intensity": null, "raman_active": true, "kinetic_energy": "S 92%"}, {"frequency_cm-1": 256, "symmetry": "A (∥ c)", "relative_intensity": 10, "raman_active": true, "kinetic_energy": "S 86%"}, {"frequency_cm-1": 258, "symmetry": "B", "relative_intensity": null, "raman_active": false, "kinetic_energy": "S 93%"}, {"frequency_cm-1": 283, "symmetry": "B", "relative_intensity": null, "raman_active": false, "kinetic_energy": "S 92%"}, {"frequency_cm-1": 284, "symmetry": "E2", "relative_intensity": null, "raman_active": true, "kinetic_energy": "S 93%"}, {"frequency_cm-1": 298, "symmetry": "E1 (⊥ c)", "relative_intensity": 3, "raman_active": true, "kinetic_energy": "S 98%"}, {"frequency_cm-1": 313, "symmetry": "B", "relative_intensity": null, "raman_active": false, "kinetic_energy": "S 100%", "motion": "stretches Cu–S"}, {"frequency_cm-1": 324, "symmetry": "A (∥ c)", "relative_intensity": 3, "raman_active": true, "kinetic_energy": "S 99%", "motion": "stretches Cu–S"}, {"frequency_cm-1": 333, "symmetry": "E2", "relative_intensity": null, "raman_active": true, "kinetic_energy": "S 76%, Cu 23%", "motion": "stretches Cu–S"}, {"frequency_cm-1": 335, "symmetry": "E1 (⊥ c)", "relative_intensity": 1, "raman_active": true, "kinetic_energy": "S 74%, Cu 24%", "motion": "stretches Cu–S"}, {"frequency_cm-1": 370, "symmetry": "A (∥ c)", "relative_intensity": 0, "raman_active": true, "kinetic_energy": "S 100%", "motion": "stretches Ge–S"}, {"frequency_cm-1": 371, "symmetry": "B", "relative_intensity": null, "raman_active": false, "kinetic_energy": "S 99%", "motion": "stretches Ge–S"}, {"frequency_cm-1": 387, "symmetry": "E1 (⊥ c)", "relative_intensity": 25, "raman_active": true, "kinetic_energy": "S 73%, Ge 27%", "motion": "stretches Ge–S"}, {"frequency_cm-1": 398, "symmetry": "E2", "relative_intensity": null, "raman_active": true, "kinetic_energy": "S 70%, Ge 29%", "motion": "stretches Ge–S"}, {"frequency_cm-1": 428, "symmetry": "B", "relative_intensity": null, "raman_active": false, "kinetic_energy": "S 71%, Ge 29%", "motion": "stretches Ge–S"}, {"frequency_cm-1": 428, "symmetry": "A (∥ c)", "relative_intensity": 15, "raman_active": true, "kinetic_energy": "S 73%, Ge 27%", "motion": "stretches Ge–S"}]}, "structure": {"cell": {"a": 9.822, "c": 5.837}, "sites": [["Dy", "6c", 0.1357, 0.3582, 0], ["Cu", "2a", 0, 0, 0.0665], ["Ge", "2b", "1/3", "2/3", 0.4181], ["S", "2b", "1/3", "2/3", 0.7933], ["S", "6c", 0.1013, 0.2586, 0.5451], ["S", "6c", 0.0982, 0.577, 0.2587]], "relaxed_in": "r²SCAN", "starting_structure": "a calculated one from the Materials Project"}, "ground_state": {"method": "r²SCAN", "program": "our DFT code", "energy_above_hull_meV_per_atom": 0, "magnetic_order_without_4f_moments": "none"}, "notes_on_the_results": {"notes": ["The Born charges, as means over directions and each element's atoms, are 4.01 for Dy, 0.25 for Cu, 2.93 for Ge and −2.17 for S. A line's dipole needn't follow from the mean Born charges, since their principal values run from 3.26 to 4.93 for Dy and from −2.82 to −1.50 for S."]}, "run_times": {"this_property": ["Our DFT code, r²SCAN DFPT Γ-point phonons, permittivity and Born charges with their ground state (24 atoms, 45 k-points, 288-point k-mesh for the field's response in a reduced basis): 33 min on 16 vCPUs (Intel Xeon)."]}}